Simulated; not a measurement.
{"material": "amorphous Si₅₅B₃₈K₇ oxide", "family": "silicate glasses and oxynitrides", "design": {"base": "Si", "second": "B", "second_percent": 38, "third": "K", "third_percent": 7, "fourth": null, "fourth_percent": 0, "nitrogen": 0}, "nominal_atomic_percent": {"B": 14.05, "K": 2.59, "O": 63.03, "Si": 20.33}, "method": "The learned potential PET-MAD-S 1.6 cooled 6 melts of about 98 atoms (starting temperature 4400 to 4500 K) at 120 K/ps, with its pressure corrected to DFT's, to 45% of their starting temperature, and then to 300 K in a few ps. r²SCAN+rVV10 then relaxed each glass's atoms and volume at 0 K. Springs kept the hot anions from pairing. So fast a quench leaves more disorder than a real glass has, and the composition may really crystallise or unmix. VASP then calculated the cells in r²SCAN+rVV10 at one k-point, without spin. A cell counts as relaxed if no force is over 0.15 eV/Å. A learned potential proposes how the ions follow a strain or a field, and directions in which it slides are pinned. That can leave one cell's modulus a fifth too high. The moduli are Voigt's averages, an upper bound. Neighbours are counted within 1.32 times the cation's usual distance to its three nearest anions, and their means are over the cations. The mean bond length averages each kind of bond's median. The formation energy is from the elements' crystals and molecules, whose runs had their own cutoff and k-meshes, with no correction. The electrons' responses are plain r²SCAN's. The spectrum is of independent electrons on a finer mesh, with the empty bands raised by HSE06's shift. Tauc's line is fitted where α is 30,000 to 200,000 per cm, and no gap is given where it ends well below the cells' lowest transitions. The index is at 633 nm, from ε∞ in a finite field, with that spectrum's dispersion.", "check_against_measurements": {"summary": "Against measurements on dense films and bulk glasses of oxides and oxynitrides, this method's mean error, and its root-mean-square error in a change, were: density 1% low and 5% (45 cases); Young's modulus 18% low and 21% (29 cases); index 1% high and 3% (34 cases); dielectric constant κ 3% low and 37% (76 cases); Tauc gap 13% low and 23% (31 cases, and 1 with no value). Over amorphous materials of all sorts, they were 1% high and 2% for 50 bond lengths, and 1% high and 13% for 53 coordination numbers. No formation energy or thermal conductivity was compared.", "properties": {"density": {"bar": "met", "least_change_taken_as_resolved": "12%"}, "Young's modulus": {"bar": "missed, with an error in a change of 21% (23% among films), against a bar of 11% and 64% for predicting no change", "least_change_taken_as_resolved": "26%"}, "refractive index": {"bar": "missed, with an error in a change of 4.1% among films, against a bar of 3.5% and 19% for predicting no change", "least_change_taken_as_resolved": "7%"}, "dielectric constant κ": {"bar": "missed, with an error in a change of 37% (45% among films), against a bar of 15% and 90% for predicting no change", "least_change_taken_as_resolved": "57%"}, "Tauc gap": {"bar": "missed, with an error in a change of 23%, against a bar of 9% and 39% for predicting no change", "least_change_taken_as_resolved": "26%"}, "mean bond length": {"bar": "missed, with an error in a change of 2.7% among films, against a bar of 2% and 22% for predicting no change", "least_change_taken_as_resolved": "4%"}, "mean coordination number": {"bar": "missed, with an error in a change of 13% (15% among films), against a bar of 10% and 69% for predicting no change", "least_change_taken_as_resolved": "17%"}}}, "density_g_per_cm3": {"mean": 2.095, "standard_error": 0.032, "cells": 6}, "youngs_modulus_gpa": {"mean": 38.446, "standard_error": 2.161, "cells": 6}, "refractive_index": {"mean": 1.455, "standard_error": 0.007, "cells": 4}, "static_dielectric_constant": {"mean": 4.202, "standard_error": 0.188, "cells": 4}, "tauc_gap_ev": {"mean": 7.879, "standard_error": 0.079, "cells": 4}, "mean_coordination": {"mean": 3.872, "standard_error": 0.038, "cells": 6}, "mean_bond_length_angstrom": {"mean": 1.722, "standard_error": 0.014, "cells": 6}, "formation_energy_ev_per_atom": {"mean": -2.786, "standard_error": 0.008, "cells": 6}, "reuss_lower_bound_on_youngs_modulus_gpa": 24.529, "neighbours": {"B": {"O": {"number": 3.072, "median_distance_angstrom": 1.372}}, "K": {"O": {"number": 7.133, "median_distance_angstrom": 3.013}}, "O": {"B": {"number": 0.685, "median_distance_angstrom": 1.372}, "K": {"number": 0.288, "median_distance_angstrom": 3.013}, "Si": {"number": 1.296, "median_distance_angstrom": 1.622}}, "Si": {"O": {"number": 4.017, "median_distance_angstrom": 1.622}}}, "spectrum": {"note": "Near and below the gap it includes the defect states that so fast a quench leaves.", "photon_energy_ev": [6.9, 7.4, 7.9, 8.4, 8.9, 9.4, 9.9, 10.4, 10.9], "epsilon_2": [0.014, 0.028, 0.063, 0.116, 0.296, 0.729, 1.245, 1.465, 1.583]}, "notes_on_the_results": {"remarks": ["HSE06's highest filled and lowest empty levels at Γ, which may be a defect's, lie 6.45, 5.61, 5.22, 5.74 eV apart in the cells. It puts the six levels on each side of the gap 1.04 eV further apart, on average, than r²SCAN does.", "Tauc's line is fitted to the cells' mean r²SCAN spectrum of independent electrons, raised by that much, where α is 30,000 to 200,000 cm⁻¹. α first reaches 10,000 cm⁻¹ at 7.70 eV and 100,000 cm⁻¹ at 9.05 eV.", "The cells' own indices are 1.447, 1.439, 1.461, 1.471, and those cells' mean density is 2.068 g/cm³."]}, "run_times": ["melt and quench on the learned potential PET-MAD-S 1.6 (with VASP's single points, to correct its pressure), 6 runs (97 to 102 atoms): 4,079 to 6,025 s each on 4 vCPUs (AMD EPYC, Intel Xeon).", "r²SCAN+rVV10 relaxation in VASP, 6 runs (97 to 102 atoms): 305 to 614 s each on 16 vCPUs (AMD EPYC, Intel Xeon).", "r²SCAN response to a field in VASP, 4 runs (97 to 102 atoms): 855 to 1,726 s each on 16 vCPUs (AMD EPYC, Intel Xeon).", "r²SCAN response to a field in VASP (again, by damped steps, as the Born charges had missed their sum rule), 3 runs (97 to 102 atoms): 949 to 1,409 s each on 16 vCPUs (AMD EPYC, Intel Xeon).", "r²SCAN+rVV10 force constants in VASP, 4 runs (97 to 102 atoms): 455 to 861 s each on 16 vCPUs (AMD EPYC).", "r²SCAN+rVV10 elastic constants in VASP, 6 runs (97 to 102 atoms): 693 to 1,044 s each on 16 vCPUs (AMD EPYC, Intel Xeon).", "HSE06 levels in VASP, 4 runs (97 to 102 atoms): 126 to 183 s each on 16 vCPUs (AMD EPYC, Intel Xeon).", "r²SCAN optical spectrum in VASP, 4 runs (97 to 102 atoms): 366 to 497 s each on 16 vCPUs (AMD EPYC, Intel Xeon)."]}